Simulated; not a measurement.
{"material": "amorphous SiO₂/largely crystalline HfO₂ with an oxide layer of 75% Sc and 25% Mg", "family": "dipole layers between amorphous silica and largely crystalline hafnia", "design": {"dopant": "Mg", "codopant": "Sc", "share": 75}, "added_cations_1e14_per_cm2": {"Mg": 1.81, "Sc": 5.44}, "method": "Learned potentials made this structure. NEP89 quenched the two films, and PET-MAD relaxed them, and then, with every mass set to 25 u, melted the middle of the stack at 5000 K, held it at 3200 K for 4.5 ps, cooled it to 1400 K in 9 ps and then to 100 K, and relaxed it. r²SCAN at 500 eV (PAW, Γ point, dipole correction) then relaxed it for up to 12 steps, towards 0.12 eV/Å. Atoms tagged 0 stayed where the potentials put them, and those tagged 2 moved as one body. The undoped stacks' and crystalline oxides' values were calculated beforehand in the DFT code, with the same PAW files. A threshold shift is the vacuum step of a blank, which is the same stack with a layer of HfO₂, less this stack's.", "check_against_measurements": "This method missed its check: for six elements, differences between mean shifts were 0.32 V off, where 0.25 was allowed and predicting no change gives 0.44. That supports a large change's direction, and not its size. The other quantities are unchecked. Measured with Sc alone, in other stacks: −0.05 V for a whole film of its oxide, with fixed charge taken out (Adachi et al., ECS Transactions 11(4), 157, 2007).", "limits": "There is no silicon channel, gate metal or fixed charge, and the layer was put at the interface by hand. The potentials have no explicit long-range electrostatics. PET-MAD's energies favour large dipoles more than r²SCAN's do, so it probably exaggerates differences between layers. The slab's free faces can set its gap. The melt's height is fixed by an assumed volume for each oxide, which the added thickness mostly repeats.", "note": "This is one small glass. Its step scatters from glass to glass by 0.6 to 1.2 V, depending on the layer, so only the mean of many is a prediction. A state's shares are as the DFT code divides it among the atoms, and another division would give other shares.", "zero_of_the_shifts": "The blank only adds HfO₂ to HfO₂, which should shift nothing, yet its vacuum step lies 0.26 ± 0.05 V from that of the stack with no layer, for an unknown cause. So the zero of these shifts is unsure by about that much, and those from the blank were mostly more negative than the measured ones. This layer's mean shift is negative from the blank and positive from the stack with no layer, so the calculation doesn't show which way it moves a threshold.", "threshold_shift_of_all_cells_V": {"mean": -0.183, "standard_error": 0.07, "cells": 128, "mean_from_the_stack_with_no_layer": 0.082}, "r2SCAN": {"vacuum_step_hafnia_less_silica_eV": -1.552, "slab_gap_eV": 4.116, "highest_filled_state_shares": {"O": 0.94, "Si": 0.02, "Hf": 0.02, "Mg": 0.01, "Sc": 0.01}, "lowest_empty_state_shares": {"O": 0.38, "Si": 0.0, "Hf": 0.57, "Mg": 0.0, "Sc": 0.05}, "threshold_shift_V": -0.344, "largest_force_left_eV_per_angstrom": 0.114, "dopants": {"Mg": {"effective_coordination_number": 3.62, "oxygen_bond_angstrom": 2.003, "share_of_its_oxygens_on_Si": 0.38, "share_of_its_oxygens_on_Hf": 0.62}, "Sc": {"effective_coordination_number": 4.8, "oxygen_bond_angstrom": 2.057, "share_of_its_oxygens_on_Si": 0.32, "share_of_its_oxygens_on_Hf": 0.76}}, "Si_O_Si_bridges": 45, "oxygens_on_one_Si": 7, "O_O_bonds": 0}, "structure_from_the_learned_potentials": {"cell_angstrom": [10.5, 10.5, 29.0], "elements": "O O O O Si Si O Si Si Si Si O O Si O O O O Si O O O Si O O O Si Si O Si Si Si Si O O O O Si O O O Si O Si O O O O Si O O O O O O Si Si O Si O O O O O Si O O O O Si O O Hf O O O O O O O O O O O O O O Hf O Hf O Hf O O Hf O O O O O Hf Hf O Hf O O O O O Hf O Hf Hf Hf O Hf O Hf O Hf O O O O O O Hf Hf Hf O Hf O O O Hf Hf Hf O O O O Hf Hf O Mg O Sc Mg O O Sc O O Sc O Sc Sc O O O O O Sc", "tags": "1110011010111111010010010010010001010111011110111000001101001110101001011121111211222112221122121211212122222221122212121212111222121121211211121111111111111111111", "positions_angstrom": [[0.145, 5.58, 13.676], [1.343, 7.888, 13.151], [1.938, 2.23, 15.948], [1.158, 9.436, 7.564], [10.282, 9.322, 8.37], [6.982, 6.08, 12.588], [0.037, 0.744, 14.73], [3.871, 9.848, 6.878], [0.65, 2.262, 14.928], [7.702, 5.45, 6.83], [4.283, 0.072, 9.775], [4.208, 6.705, 11.059], [1.252, 5.977, 11.268], [8.542, 8.762, 13.384], [4.099, 8.435, 12.962], [9.501, 3.042, 12.477], [6.388, 6.367, 6.631], [0.259, 1.03, 11.494], [8.786, 3.986, 9.223], [4.925, 8.612, 6.708], [10.203, 4.638, 9.563], [4.45, 1.598, 9.2], [5.206, 7.167, 7.391], [8.18, 0.264, 10.96], [5.641, 7.363, 8.956], [8.546, 9.056, 5.79], [4.13, 6.846, 12.664], [4.771, 2.083, 7.687], [7.656, 3.997, 6.095], [1.185, 4.777, 10.203], [1.164, 9.407, 5.952], [3.706, 4.853, 8.287], [9.131, 0.048, 6.193], [4.915, 4.872, 9.392], [3.899, 6.18, 7.351], [7.912, 3.526, 10.484], [9.299, 10.493, 7.823], [7.948, 3.216, 12.05], [5.79, 10.342, 10.483], [7.972, 7.298, 12.983], [9.624, 7.906, 7.91], [9.714, 10.337, 11.146], [2.929, 5.959, 13.301], [6.703, 0.361, 11.83], [3.323, 10.278, 11.068], [0.422, 7.996, 5.544], [1.358, 3.354, 10.992], [6.761, 6.082, 10.986], [5.421, 6.244, 10.094], [3.931, 3.467, 7.455], [6.352, 2.299, 7.554], [4.395, 0.877, 6.643], [0.125, 0.099, 5.487], [2.744, 9.601, 5.694], [5.219, 0.333, 12.863], [0.507, 2.518, 12.076], [9.46, 7.758, 6.274], [9.752, 9.334, 12.437], [7.792, 2.586, 6.901], [8.871, 6.288, 6.054], [8.121, 5.855, 15.71], [6.97, 1.97, 12.356], [9.42, 8.679, 14.761], [8.246, 1.367, 5.911], [3.821, 10.005, 12.604], [8.867, 2.793, 8.112], [1.304, 2.633, 13.474], [2.251, 5.004, 8.985], [7.91, 5.144, 8.435], [1.308, 6.308, 12.892], [3.472, 9.816, 8.466], [10.381, 9.487, 9.953], [3.213, 0.491, 15.662], [0.37, 9.327, 19.817], [1.418, 9.402, 23.51], [3.214, 0.554, 17.757], [5.671, 7.801, 17.547], [8.09, 4.246, 17.951], [5.611, 5.823, 19.131], [6.661, 5.904, 23.513], [3.077, 9.383, 19.776], [0.682, 3.808, 18.498], [1.733, 7.652, 21.694], [9.476, 9.407, 23.461], [9.472, 5.911, 23.468], [5.722, 3.8, 17.389], [0.041, 8.31, 17.634], [5.513, 0.654, 23.082], [4.263, 4.162, 21.5], [8.105, 5.908, 21.991], [5.726, 2.442, 19.556], [4.426, 7.571, 19.315], [4.263, 0.655, 21.495], [6.989, 4.156, 21.698], [6.733, 5.844, 17.214], [6.988, 0.656, 21.697], [3.134, 5.829, 19.823], [4.219, 5.914, 23.458], [8.372, 5.987, 19.96], [3.188, 4.158, 17.662], [5.517, 4.156, 23.085], [4.54, 0.605, 19.365], [6.987, 7.656, 21.7], [4.532, 4.122, 19.343], [1.736, 0.654, 21.693], [9.515, 0.656, 21.507], [9.475, 2.406, 23.462], [6.662, 9.406, 23.513], [1.734, 4.158, 21.688], [2.851, 9.404, 21.977], [4.22, 9.407, 23.45], [9.69, 0.468, 19.486], [1.687, 9.407, 18.165], [0.27, 0.654, 23.088], [9.514, 4.158, 21.508], [5.513, 7.655, 23.086], [0.313, 6.1, 19.39], [0.271, 4.155, 23.089], [8.168, 7.474, 17.795], [0.268, 7.653, 23.092], [8.499, 0.624, 17.878], [1.417, 5.901, 23.512], [8.274, 9.403, 19.76], [1.418, 2.408, 23.504], [8.631, 2.394, 19.755], [9.918, 3.079, 15.487], [7.141, 2.36, 17.974], [2.854, 5.906, 21.98], [8.103, 9.406, 21.989], [4.22, 2.407, 23.449], [9.46, 4.366, 19.402], [6.662, 2.406, 23.509], [5.036, 5.825, 15.976], [4.653, 9.641, 15.521], [8.105, 2.406, 21.988], [9.556, 7.689, 19.384], [2.852, 2.407, 21.975], [3.126, 2.38, 19.777], [7.376, 9.738, 15.998], [9.516, 7.653, 21.507], [2.951, 7.556, 17.797], [1.732, 5.68, 18.058], [6.983, 9.334, 17.986], [4.262, 7.654, 21.497], [4.319, 7.744, 16.132], [4.61, 1.957, 15.318], [0.9, 9.433, 14.155], [9.237, 4.63, 14.564], [0.691, 0.81, 18.229], [2.676, 0.027, 13.644], [6.089, 0.468, 14.953], [7.602, 4.585, 12.967], [5.535, 6.266, 13.283], [4.373, 3.918, 15.975], [7.366, 9.917, 13.227], [8.859, 0.621, 15.924], [9.622, 7.158, 16.19], [7.372, 1.887, 15.878], [5.579, 9.307, 19.56], [0.694, 5.978, 16.47], [1.804, 9.522, 16.022], [5.921, 0.626, 17.85], [1.953, 2.371, 18.074]]}, "structure_after_r2SCAN": {"cell_angstrom": [10.5, 10.5, 29.0], "elements": "O O O O Si Si O Si Si Si Si O O Si O O O O Si O O O Si O O O Si Si O Si Si Si Si O O O O Si O O O Si O Si O O O O Si O O O O O O Si Si O Si O O O O O Si O O O O Si O O Hf O O O O O O O O O O O O O O Hf O Hf O Hf O O Hf O O O O O Hf Hf O Hf O O O O O Hf O Hf Hf Hf O Hf O Hf O Hf O O O O O O Hf Hf Hf O Hf O O O Hf Hf Hf O O O O Hf Hf O Mg O Sc Mg O O Sc O O Sc O Sc Sc O O O O O Sc", "tags": "1110011010111111010010010010010001010111011110111000001101001110101001011121111211222112221122121211212122222221122212121212111222121121211211121111111111111111111", "positions_angstrom": [[0.144, 5.452, 13.671], [1.31, 7.779, 13.147], [1.885, 2.1, 15.907], [1.158, 9.436, 7.564], [10.282, 9.322, 8.37], [6.963, 6.016, 12.575], [-0.004, 0.639, 14.662], [3.871, 9.848, 6.878], [0.61, 2.146, 14.878], [7.702, 5.45, 6.83], [4.278, 0.067, 9.763], [4.188, 6.646, 11.034], [1.251, 5.895, 11.275], [8.524, 8.684, 13.362], [4.068, 8.372, 12.917], [9.475, 2.978, 12.441], [6.388, 6.367, 6.631], [0.241, 0.961, 11.487], [8.786, 3.986, 9.223], [4.925, 8.612, 6.708], [10.2, 4.631, 9.556], [4.45, 1.598, 9.2], [5.206, 7.167, 7.391], [8.17, 0.203, 10.95], [5.641, 7.363, 8.956], [8.546, 9.056, 5.79], [4.107, 6.781, 12.637], [4.771, 2.083, 7.687], [7.656, 3.997, 6.095], [1.185, 4.726, 10.189], [1.164, 9.407, 5.952], [3.706, 4.853, 8.287], [9.131, 0.048, 6.193], [4.932, 4.857, 9.368], [3.899, 6.18, 7.351], [7.898, 3.502, 10.462], [9.299, 10.493, 7.823], [7.923, 3.157, 12.019], [5.781, 10.309, 10.452], [7.962, 7.219, 12.973], [9.624, 7.906, 7.91], [9.7, 10.269, 11.145], [2.923, 5.881, 13.289], [6.689, 0.298, 11.806], [3.311, 10.258, 11.044], [0.422, 7.996, 5.544], [1.33, 3.281, 10.944], [6.752, 6.045, 10.974], [5.421, 6.228, 10.08], [3.931, 3.467, 7.455], [6.352, 2.299, 7.554], [4.395, 0.877, 6.643], [0.125, 0.099, 5.487], [2.744, 9.601, 5.694], [5.202, 0.253, 12.838], [0.484, 2.455, 12.044], [9.46, 7.758, 6.274], [9.732, 9.243, 12.411], [7.792, 2.586, 6.901], [8.871, 6.288, 6.054], [8.065, 5.724, 15.66], [6.946, 1.91, 12.325], [9.393, 8.59, 14.739], [8.246, 1.367, 5.911], [3.796, 9.943, 12.574], [8.867, 2.793, 8.112], [1.273, 2.565, 13.442], [2.251, 5.004, 8.985], [7.91, 5.144, 8.435], [1.297, 6.202, 12.895], [3.472, 9.816, 8.466], [10.384, 9.442, 9.95], [3.177, 0.373, 15.64], [0.308, 9.192, 19.773], [1.363, 9.264, 23.454], [3.161, 0.427, 17.721], [5.618, 7.67, 17.491], [8.037, 4.112, 17.897], [5.548, 5.693, 19.086], [6.605, 5.766, 23.457], [3.017, 9.245, 19.724], [0.624, 3.672, 18.462], [1.677, 7.514, 21.637], [9.42, 9.269, 23.404], [9.417, 5.773, 23.412], [5.662, 3.674, 17.362], [-0.016, 8.181, 17.591], [5.458, 0.516, 23.026], [4.207, 4.023, 21.444], [8.049, 5.769, 21.935], [5.666, 2.314, 19.518], [4.373, 7.438, 19.256], [4.207, 0.516, 21.439], [6.933, 4.018, 21.641], [6.685, 5.714, 17.167], [6.932, 0.517, 21.641], [3.074, 5.694, 19.769], [4.163, 5.776, 23.402], [8.309, 5.854, 19.898], [3.126, 4.022, 17.605], [5.461, 4.018, 23.029], [4.484, 0.476, 19.316], [6.931, 7.518, 21.644], [4.471, 3.99, 19.288], [1.68, 0.516, 21.637], [9.46, 0.518, 21.451], [9.419, 2.267, 23.406], [6.606, 9.268, 23.457], [1.678, 4.02, 21.632], [2.795, 9.265, 21.921], [4.164, 9.269, 23.394], [9.626, 0.332, 19.427], [1.624, 9.278, 18.123], [0.215, 0.516, 23.032], [9.459, 4.02, 21.452], [5.457, 7.517, 23.03], [0.249, 5.967, 19.334], [0.215, 4.017, 23.033], [8.112, 7.338, 17.735], [0.213, 7.515, 23.035], [8.448, 0.506, 17.82], [1.362, 5.762, 23.455], [8.212, 9.274, 19.694], [1.362, 2.27, 23.448], [8.567, 2.257, 19.706], [9.865, 2.939, 15.447], [7.082, 2.234, 17.936], [2.798, 5.768, 21.924], [8.047, 9.268, 21.933], [4.165, 2.268, 23.393], [9.398, 4.234, 19.35], [6.606, 2.267, 23.453], [4.992, 5.689, 15.933], [4.615, 9.529, 15.501], [8.05, 2.267, 21.932], [9.493, 7.553, 19.328], [2.796, 2.269, 21.919], [3.066, 2.252, 19.728], [7.343, 9.64, 15.945], [9.46, 7.514, 21.451], [2.896, 7.418, 17.742], [1.669, 5.542, 18.011], [6.923, 9.21, 17.922], [4.207, 7.516, 21.441], [4.263, 7.616, 16.083], [4.568, 1.832, 15.303], [0.878, 9.336, 14.129], [9.219, 4.514, 14.547], [0.635, 0.68, 18.187], [2.65, -0.056, 13.618], [6.05, 0.366, 14.925], [7.566, 4.512, 12.942], [5.514, 6.214, 13.257], [4.324, 3.795, 15.938], [7.351, 9.839, 13.194], [8.82, 0.538, 15.872], [9.563, 7.039, 16.145], [7.315, 1.784, 15.843], [5.52, 9.172, 19.504], [0.618, 5.842, 16.437], [1.758, 9.403, 15.987], [5.867, 0.501, 17.811], [1.893, 2.24, 18.026]]}, "run_times": ["melt and quench of 2 cells with the learned potential PET-MAD, 64 runs (163 atoms): 2,967 to 6,470 s each on 4 vCPUs (AMD EPYC, Intel Xeon).", "r²SCAN relaxation, 128 runs (163 atoms): 99 to 826 s each on 16 vCPUs (AMD EPYC, Intel Xeon).", "HSE06 single point, 4 runs (163 atoms): 669 to 952 s each on 16 vCPUs (Intel Xeon)."]}